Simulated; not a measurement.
{"formula": "Ti8CuAg3", "space_group": "P4/mmm", "property": "electron–phonon coupling and superconductivity", "method": {"name": "Harmonic phonons and their coupling to the electrons by linear response in r²SCAN, without spin–orbit coupling, and then the isotropic Eliashberg equations, with an assumed μ* of 0.13, the conventional value (arXiv:cond-mat/9604124), which we take at the phonons' root mean square energy", "program": "dft", "known_error": "In our tests on 39 superconductors it gave 0.3 to 5.5 times the measured transition temperature, and typically 1.3 times, on 20 its λ was typically 1.5 times the value inferred from experiment, and a few metals that hardly superconduct, or don't, got transitions of up to 12 K."}, "notes": ["The mesh of phonons stands for a supercell 12 Å wide. The electrons' smearing of 0.4 eV, with which the phonons were calculated, can hide a weak charge-density wave. For the sums over the Fermi surface, the phonons and their coupling were interpolated onto a much denser mesh.", "A transition temperature of zero means that none was found down to 0.1 K."], "structure": {"cell": {"a": 2.934, "c": 23.151}, "sites": [["Ti", "2g", 0, 0, 0.1547], ["Ti", "2g", 0, 0, 0.3311], ["Ti", "2h", 0.5, 0.5, 0.0737], ["Ti", "2h", 0.5, 0.5, 0.4116], ["Cu", "1a", 0, 0, 0], ["Ag", "1b", 0, 0, 0.5], ["Ag", "2h", 0.5, 0.5, 0.2429]], "relaxed_in": "r²SCAN", "starting_structure": "a guess, made by putting other elements into another crystal's structure, and relaxing or resizing it with learned potentials"}, "values": {"electron_phonon_coupling_lambda": 0.34, "lambda_by_the_element_that_moves": {"Ti": 0.19, "Cu": 0.04, "Ag": 0.11}, "three_lowest_branches_share_of_lambda_percent": 21, "most_strongly_coupled_share_of_the_zone_that_gives_half_of_lambda_percent": 43, "superconducting_temperature_K": 0.0, "superconducting_temperature_at_other_mu_star_K": {"0.10": 0.22, "0.16": 0}, "superconducting_temperature_anisotropic_K": 0.0, "sommerfeld_coefficient_with_phonon_enhancement_mJ_per_K2_per_mol_of_formula_units": 20, "states_of_both_spins_at_fermi_level_per_eV_per_atom": 0.54, "plasma_energy_eV": 3.0, "root_mean_square_fermi_speed_1e6_m_per_s": 0.33, "coupling_weighted_logarithmic_mean_phonon_energy_meV": 16, "coupling_weighted_root_mean_square_phonon_energy_meV": 21, "lambda_times_mean_square_phonon_energy_meV2": 150, "phonon_energy_below_which_half_of_lambda_lies_meV": 17, "highest_phonon_energy_meV": 38}, "ground_state": {"method": "r²SCAN", "program": "dft", "energy_above_hull_meV_per_atom": 0, "magnetic_order": "none"}, "notes_on_the_results": {"notes": ["With an eighth of the points on the mesh for the Fermi surface, λ comes out within 1%. The density of states on the mesh for the Fermi surface is 5% above the converged one, so λ is probably about as much too high. The figure that is given for the states at the Fermi level is the converged one, and not the mesh's. The phonons' own mesh wasn't refined. At q = (0, 0, 0.5), q = (0.5, 0, 0.5) and q = (0.5, 0.5, 0.5) in the reciprocal axes of the cell that is given, where a distortion would double the primitive cell, the phonons are merely interpolated, so an instability there could be missed."]}, "run_times": {"this_property": ["r²SCAN single point, 2 runs (12 atoms): 16 s (64 k-points) and 37 s (576 k-points) on 4 vCPUs (Intel Xeon).", "r²SCAN relaxation (12 atoms, 196 k-points, 3 steps): 14 s on 16 vCPUs (Intel Xeon).", "r²SCAN DFPT electron–phonon coupling with its ground state, Boltzmann resistivity and Eliashberg equations (12 atoms, 432 k-points, 16-point q-mesh, 8,192-point fine k- and q-mesh): 15 min on 60 vCPUs (AMD EPYC).", "Together these used 15 vCPU-hours."]}}